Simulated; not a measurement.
{"formula": "Ni2As2O7", "space_group": "P1", "property": "Bader charges", "method": {"name": "r²SCAN+U (U = 2.4 eV on Ni), with Bader's analysis of the density", "program": "our DFT code", "known_error": "In our tests on over 100 crystals, our DFT code's and VASP's mean charges of an element differed by 0.01 e in the median, and by about 0.3 e at most, in perchlorates, where our DFT code's match a calculation with all the electrons."}, "notes": ["Sites are numbered by element in the order of the structure's list, and are given only where an element's atoms differ by 0.05 e or more.", "A Bader charge is not an oxidation state: in a salt it's usually smaller, and in an alloy it also counts how the atoms share the space.", "Our own script averages the atoms' charges, and gives any maximum of the density on a bond between two like atoms of a non-metal or metalloid to those atoms.", "The remaining notes are on the crystal's structure and ground state.", "In our tests on oxides of divalent Mn or Ni, the gap in r²SCAN with a U was mostly too narrow, by up to 1.8 eV.", "r²SCAN+U can choose the wrong magnetic order, or give one to a crystal that really has none."], "structure": {"cell": {"a": 5.294, "b": 7.582, "c": 10.19, "alpha": 72.62, "beta": 75.91, "gamma": 84.98}, "sites": [["Ni", "1a", 0, 0, 0], ["Ni", "1a", 0.1284, 0.6005, 0.2111], ["Ni", "1a", 0.279, 0.7129, 0.6582], ["Ni", "1a", 0.4384, 0.3354, 0.8722], ["Ni", "1a", 0.6323, 0.3612, 0.3342], ["Ni", "1a", 0.7847, 0.9499, 0.5443], ["As", "1a", 0.1902, 0.1659, 0.2259], ["As", "1a", 0.2452, 0.1407, 0.6584], ["As", "1a", 0.548, 0.7819, 0.9005], ["As", "1a", 0.5685, 0.7994, 0.3106], ["As", "1a", 0.8567, 0.5075, 0.5628], ["As", "1a", 0.8785, 0.4155, 0.9872], ["O", "1a", 0.0022, 0.6994, 0.5557], ["O", "1a", 0.0336, 0.3303, 0.6489], ["O", "1a", 0.0837, 0.9769, 0.6336], ["O", "1a", 0.1285, 0.513, 0.8534], ["O", "1a", 0.1627, 0.2074, 0.0559], ["O", "1a", 0.2702, 0.7853, 0.0219], ["O", "1a", 0.2879, 0.122, 0.821], ["O", "1a", 0.3479, 0.3384, 0.2384], ["O", "1a", 0.3862, 0.975, 0.2235], ["O", "1a", 0.4152, 0.6116, 0.3169], ["O", "1a", 0.5206, 0.8333, 0.7307], ["O", "1a", 0.5251, 0.188, 0.5349], ["O", "1a", 0.5418, 0.8256, 0.471], ["O", "1a", 0.5541, 0.4804, 0.6655], ["O", "1a", 0.6, 0.5413, 0.9341], ["O", "1a", 0.7487, 0.2241, 0.9739], ["O", "1a", 0.8064, 0.8709, 0.9142], ["O", "1a", 0.8681, 0.4713, 0.1384], ["O", "1a", 0.8698, 0.8316, 0.2074], ["O", "1a", 0.8774, 0.4878, 0.4006], ["O", "1a", 0.9045, 0.121, 0.342]], "relaxed_in": "r²SCAN+U (U = 2.4 eV on Ni)", "starting_structure": "a measured one from the Crystallography Open Database"}, "values": {"mean_charges_e": {"Ni": 1.42, "As": 2.86, "O": -1.23}, "charges_of_unlike_sites_e": {"As1": 2.87, "As2": 2.87, "As3": 2.86, "As4": 2.87, "As5": 2.88, "As6": 2.83, "O1": -1.22, "O2": -1.27, "O3": -1.21, "O4": -1.23, "O5": -1.23, "O6": -1.21, "O7": -1.21, "O8": -1.22, "O9": -1.25, "O10": -1.21, "O11": -1.24, "O12": -1.22, "O13": -1.23, "O14": -1.21, "O15": -1.25, "O16": -1.19, "O17": -1.22, "O18": -1.23, "O19": -1.21, "O20": -1.24, "O21": -1.21}, "mean_basin_volumes_Å3": {"Ni": 9.4, "As": 7.3, "O": 13.3}}, "ground_state": {"method": "r²SCAN+U", "program": "our DFT code", "energy_above_hull_meV_per_atom": 25, "magnetic_order": "antiferromagnetic"}, "run_times": {"this_property": ["Our DFT code, r²SCAN+U single point with Bader charges (66 atoms, 60 k-points, spin-polarised): 9.8 min on 16 vCPUs (AMD EPYC)."]}}